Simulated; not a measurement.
{"formula": "KYbW2O8", "space_group": "C2/c", "property": "the optical frequencies, with the atoms that move in each", "method": {"name": "lattice dynamics at Γ, starting from the crystal as relaxed in LDA", "program": "our DFT code", "run_in": "LDA", "as_run": ["Our DFT code calculated the vibrations at Γ by perturbation theory in LDA, for the relaxed crystal, in its magnetic order."], "in_general": "The harmonic frequencies at the zone centre of the primitive cell are calculated in the ground state's own method and magnetic order, for a metal or an insulator. They leave out the longitudinal shift, anharmonicity and the rest of the zone, so they can't show that a crystal is stable. Against 15 or more crystals' measurements, r²SCAN's and HSE06's highest frequency was typically 2 or 3% off, more if soft. Our DFT code gives the force constants, or VASP the forces on displaced atoms, from which our own scripts take them. The scripts impose the crystal's symmetry and the acoustic sum rule, and find the modes.", "caveats": ["The ground state's runs didn't search the filling of the open d or f shell, so a state of lower energy, perhaps with a gap, may have been missed."]}, "notes": ["Our DFT code calculated the vibrations at Γ by perturbation theory in LDA, for the relaxed crystal, in its magnetic order."], "values": {"lowest_optical_vibration_at_Γ_in_cm⁻¹": 52, "highest_vibration_at_Γ_without_the_longitudinal_shift_in_cm⁻¹": 927}, "structure": {"cell": {"a": 10.456, "b": 10.179, "c": 7.35, "beta": 130.68}, "sites": [["K", "4e", 0, 0.2054, 0.25], ["Yb", "4e", 0, 0.7708, 0.25], ["W", "8f", 0.1997, 0.4982, 0.7349], ["O", "8f", 0.023, 0.3902, 0.9717], ["O", "8f", 0.1206, 0.084, 0.6826], ["O", "8f", 0.194, 0.4263, 0.4511], ["O", "8f", 0.2237, 0.1615, 0.1227]], "relaxed_in": "LDA", "starting_structure": "a calculated one from the Materials Project"}, "notes_on_the_results": {"notes": ["Optical vibrations at Γ in cm⁻¹, each with the element that has the largest share of its kinetic energy: 52 (62% Yb), 81 (83% W), 95 (54% K), 96 (49% Yb), 98 (46% Yb), 103 (40% W), 110 (82% K), 110 (45% Yb), 110 (66% W), 114 (42% K), 125 (75% K), 128 (42% K), 129 (73% K), 146 (66% K), 148 (71% W), 153 (37% K), 157 (88% O), 173 (89% O), 174 (70% W), 177 (76% O), 189 (48% W), 193 (92% O), 200 (47% W), 214 (45% O), 220 (52% O), 227 (93% O), 230 (76% O), 250 (86% O), 258 (62% O), 275 (88% O), 279 (98% O), 279 (96% O), 281 (78% O), 300 (95% O), 302 (100% O), 304 (92% O), 321 (95% O), 331 (93% O), 336 (94% O), 339 (85% O), 356 (87% O), 373 (95% O), 377 (91% O), 380 (92% O), 392 (87% O), 404 (97% O), 425 (97% O), 429 (99% O), 433 (98% O), 447 (89% O), 449 (100% O), 518 (100% O), 525 (100% O), 593 (92% O), 602 (92% O), 678 (98% O), 681 (97% O), 701 (96% O), 716 (96% O), 758 (94% O), 761 (93% O), 767 (93% O), 771 (92% O), 797 (92% O), 811 (92% O), 877 (99% O), 896 (97% O), 920 (99% O), 927 (98% O).", "Each element's frequency in cm⁻¹, if one of its atoms moved in every primitive cell, all in step, with the other atoms held, as a root mean square over sites and directions: K 127, Yb 139, W 260 and O 514. The root mean square of all the frequencies at Γ, with the three acoustic ones as zero, is 436 cm⁻¹."]}, "run_times": {"this_calculation": ["Our DFT code, LDA DFPT Γ-point phonons with their ground state (24 atoms, 300 k-points, spin-polarised): 4.8 h on 16 vCPUs (AMD EPYC)."]}}